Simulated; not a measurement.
{"material": "amorphous SiO₂/largely crystalline HfO₂ with an oxide layer of 75% Sm and 25% Ga", "family": "dipole layers between amorphous silica and largely crystalline hafnia", "design": {"dopant": "Sm", "codopant": "Ga", "share": 25}, "added_cations_1e14_per_cm2": {"Ga": 1.81, "Sm": 5.44}, "method": "Learned potentials made this structure. NEP89 quenched the two films, and PET-MAD relaxed them, and then, with every mass set to 25 u, melted the middle of the stack at 5000 K, held it at 3200 K for 4.5 ps, cooled it to 1400 K in 9 ps and then to 100 K, and relaxed it. r²SCAN in our DFT code at 500 eV (PAW, Γ point, dipole correction) then relaxed it for up to 12 steps, towards 0.12 eV/Å. Atoms tagged 0 stayed where the potentials put them, and those tagged 2 moved as one body. The undoped stacks' and crystalline oxides' values were calculated beforehand in our DFT code, with the same PAW files. A threshold shift is the vacuum step of a blank, which is the same stack with a layer of HfO₂, less this stack's. The learned potential is poor for open 4f shells, so it melted Y in place of Sm, and only the DFT relaxation tells the two apart. There Sm is trivalent, with its 4f electrons held in the core, so their levels are left out of the gap.", "check_against_measurements": "This method missed its check: for six elements, differences between mean shifts were 0.32 V off, where 0.25 was allowed and predicting no change gives 0.44. That supports a large change's direction, and not its size. The other quantities are unchecked. No measured shift was compared for Ga. No measured shift was compared for Sm.", "limits": "There is no silicon channel, gate metal or fixed charge, and the layer was put at the interface by hand. The potentials have no explicit long-range electrostatics. PET-MAD's energies favour large dipoles more than r²SCAN's do, so it probably exaggerates differences between layers. The slab's free faces can set its gap. The melt's height is fixed by an assumed volume for each oxide, which the added thickness mostly repeats.", "note": "This is one small glass. Its step scatters from glass to glass by 0.6 to 1.2 V, depending on the layer, so only the mean of many is a prediction. A state's shares are as our DFT code divides it among the atoms, and another division would give other shares.", "caution": "Some of these results are doubtful; see the notes after them.", "zero_of_the_shifts": "The blank only adds HfO₂ to HfO₂, which should shift nothing, yet its vacuum step lies 0.26 ± 0.05 V from that of the stack with no layer, for an unknown cause. So the zero of these shifts is unsure by about that much, and those from the blank were mostly more negative than the measured ones.", "threshold_shift_of_all_cells_V": {"mean": -0.354, "standard_error": 0.072, "cells": 126, "mean_from_the_stack_with_no_layer": -0.102}, "r2SCAN": {"vacuum_step_hafnia_less_silica_eV": -0.277, "slab_gap_eV": 3.402, "highest_filled_state_shares": {"Si": 0.01, "O": 0.95, "Hf": 0.01, "Sm": 0.02, "Ga": 0.01}, "lowest_empty_state_shares": {"Si": 0.02, "O": 0.53, "Hf": 0.24, "Sm": 0.16, "Ga": 0.05}, "threshold_shift_V": -0.119, "largest_force_left_eV_per_angstrom": 0.112, "dopants": {"Ga": {"effective_coordination_number": 4.23, "oxygen_bond_angstrom": 1.886, "share_of_its_oxygens_on_Si": 0.44, "share_of_its_oxygens_on_Hf": 0.44}, "Sm": {"effective_coordination_number": 5.33, "oxygen_bond_angstrom": 2.334, "share_of_its_oxygens_on_Si": 0.5, "share_of_its_oxygens_on_Hf": 0.58}}, "Si_O_Si_bridges": 40, "oxygens_on_one_Si": 17, "O_O_bonds": 0}, "structure_from_the_learned_potentials": {"cell_angstrom": [10.5, 10.5, 30.0], "elements": "Si O O Si Si Si Si O O Si Si O Si O O O O O O Si O O Si O O O O Si O Si O Si O O O O O O Si O O O Si O Si O Si Si O Si O Si Si O O Si O O O O O O O Si O Si O O O O O O O O O O Hf O O O O O O Hf Hf O Hf Hf Hf Hf O Hf O O Hf Hf Hf O O O O O O Hf Hf O O O O O O O Hf O O Hf O O O O O Hf O Hf O O O O O O O Hf O Hf O Hf Hf O O O Hf O Hf Hf O Sm O Sm O O O O O Sm O O O Sm O Ga O Sm Ga Sm", "tags": "11100111110010101000110110011010100010101011100001110010100110110111010111121121121111111211121121112122112111212211122121112212122112112111221111111111111111111111", "positions_angstrom": [[7.315, 10.323, 11.906], [4.777, 5.364, 9.926], [3.046, 9.944, 12.151], [3.596, 3.694, 6.561], [5.059, 10.08, 8.38], [9.411, 3.4, 12.196], [2.388, 8.442, 11.872], [9.036, 9.973, 11.95], [9.93, 1.953, 12.613], [1.587, 6.248, 17.258], [6.963, 6.134, 8.148], [6.933, 4.547, 8.438], [9.969, 9.319, 10.792], [4.485, 0.013, 5.17], [8.848, 4.255, 13.488], [4.47, 0.942, 7.684], [7.49, 0.391, 13.5], [0.477, 1.61, 7.828], [4.698, 9.013, 7.233], [1.615, 8.083, 7.019], [4.417, 5.737, 12.392], [10.408, 5.84, 9.277], [4.222, 6.594, 6.513], [2.218, 5.417, 10.826], [8.131, 3.398, 11.1], [10.227, 4.294, 7.17], [6.672, 10.283, 8.547], [4.136, 0.362, 11.325], [7.405, 0.968, 10.78], [5.058, 1.201, 6.167], [0.063, 4.239, 11.422], [3.952, 9.093, 5.769], [10.136, 10.479, 9.674], [4.401, 7.62, 5.233], [2.312, 8.982, 5.81], [0.42, 6.954, 6.947], [3.369, 7.635, 10.847], [8.428, 6.353, 7.445], [5.363, 4.131, 9.035], [5.656, 6.439, 7.256], [2.458, 7.843, 13.368], [4.059, 3.789, 8.108], [3.688, 2.723, 12.902], [3.516, 1.905, 11.484], [7.413, 2.371, 10.043], [4.502, 2.638, 5.716], [7.608, 0.792, 7.648], [0.862, 3.185, 7.645], [8.03, 2.126, 8.52], [7.625, 7.598, 10.728], [3.608, 1.55, 14.086], [0.861, 4.842, 10.158], [9.959, 5.845, 7.686], [2.048, 3.235, 6.544], [9.088, 8.102, 10.211], [10.395, 0.1, 8.081], [6.828, 7.151, 9.384], [1.39, 3.783, 9.071], [3.802, 5.15, 5.912], [4.361, 10.184, 9.864], [3.877, 7.936, 15.678], [8.996, 0.065, 7.219], [2.7, 3.788, 13.634], [3.707, 6.031, 10.973], [0.916, 9.347, 7.82], [0.216, 1.02, 16.35], [5.846, 2.86, 9.92], [6.823, 8.867, 11.384], [6.688, 1.162, 6.332], [0.906, 8.744, 11.292], [2.917, 7.122, 7.428], [7.663, 6.418, 11.775], [4.06, 2.473, 20.558], [1.634, 3.205, 19.99], [9.571, 1.532, 15.364], [6.745, 0.228, 24.83], [2.623, 2.827, 15.634], [9.971, 9.424, 14.369], [8.675, 6.005, 23.19], [9.136, 7.404, 21.029], [1.712, 0.925, 15.663], [9.939, 3.964, 22.448], [4.181, 5.13, 20.021], [5.771, 1.304, 14.166], [2.794, 8.628, 19.564], [5.306, 0.271, 18.763], [10.479, 10.076, 18.853], [7.816, 2.619, 18.613], [0.13, 2.339, 21.432], [5.272, 5.805, 23.699], [6.628, 8.422, 20.75], [5.586, 2.305, 21.903], [5.166, 6.07, 17.658], [3.585, 9.396, 23.658], [6.088, 0.269, 17.004], [10.348, 5.865, 21.93], [7.611, 7.583, 22.484], [3.458, 10.389, 20.681], [2.15, 10.196, 18.399], [6.633, 8.824, 16.778], [6.657, 4.806, 24.673], [8.849, 3.952, 17.418], [0.377, 7.506, 22.954], [5.505, 9.847, 23.639], [5.572, 6.713, 19.956], [2.179, 4.937, 18.066], [7.419, 2.671, 22.74], [6.157, 6.131, 21.876], [0.291, 1.673, 17.901], [3.46, 7.639, 21.236], [1.997, 2.468, 22.574], [1.031, 0.764, 20.478], [2.749, 0.54, 22.402], [6.07, 7.875, 23.81], [2.142, 7.541, 17.973], [6.933, 10.364, 20.044], [7.318, 6.144, 19.04], [6.39, 0.26, 22.022], [4.631, 4.092, 22.676], [9.248, 8.467, 18.236], [3.518, 6.536, 24.202], [2.976, 4.112, 21.459], [4.663, 8.195, 18.856], [9.185, 6.73, 19.072], [8.553, 9.262, 23.101], [9.897, 0.796, 22.545], [0.772, 8.626, 20.132], [8.909, 2.392, 24.779], [10.377, 5.324, 19.966], [1.845, 5.631, 22.167], [4.465, 1.282, 23.226], [0.298, 3.844, 18.387], [5.303, 3.055, 13.084], [8.187, 0.921, 23.66], [3.918, 4.3, 16.05], [10.204, 9.286, 21.857], [8.311, 4.048, 23.875], [10.488, 5.92, 17.554], [8.976, 10.193, 20.299], [6.117, 3.584, 18.08], [2.468, 7.664, 22.957], [1.463, 9.595, 22.706], [2.731, 1.365, 19.336], [4.19, 4.249, 18.093], [4.914, 10.401, 15.355], [10.072, 5.026, 15.265], [9.467, 2.851, 19.807], [6.926, 5.202, 16.6], [8.568, 6.452, 15.805], [0.888, 3.536, 16.233], [5.93, 5.65, 14.742], [7.826, 0.676, 18.112], [6.526, 1.905, 15.864], [3.662, 6.031, 14.478], [5.485, 0.295, 12.235], [1.592, 6.152, 15.633], [10.419, 9.992, 16.835], [6.614, 4.982, 12.842], [3.295, 2.392, 17.646], [5.026, 7.847, 17.048], [6.829, 1.965, 20.269], [2.894, 9.662, 14.717], [9.465, 0.544, 13.718], [8.853, 8.615, 15.986]]}, "structure_after_r2SCAN": {"cell_angstrom": [10.5, 10.5, 30.0], "elements": "Si O O Si Si Si Si O O Si Si O Si O O O O O O Si O O Si O O O O Si O Si O Si O O O O O O Si O O O Si O Si O Si Si O Si O Si Si O O Si O O O O O O O Si O Si O O O O O O O O O O Hf O O O O O O Hf Hf O Hf Hf Hf Hf O Hf O O Hf Hf Hf O O O O O O Hf Hf O O O O O O O Hf O O Hf O O O O O Hf O Hf O O O O O O O Hf O Hf O Hf Hf O O O Hf O Hf Hf O Sm O Sm O O O O O Sm O O O Sm O Ga O Sm Ga Sm", "tags": "11100111110010101000110110011010100010101011100001110010100110110111010111121121121111111211121121112122112111212211122121112212122112112111221111111111111111111111", "positions_angstrom": [[7.352, 10.255, 11.918], [4.798, 5.348, 9.884], [3.102, 9.814, 12.154], [3.596, 3.694, 6.561], [5.059, 10.08, 8.38], [9.453, 3.282, 12.141], [2.408, 8.343, 11.818], [9.088, 9.895, 11.935], [10.014, 1.847, 12.536], [1.63, 5.954, 17.288], [6.963, 6.134, 8.148], [6.933, 4.547, 8.438], [10.016, 9.3, 10.742], [4.485, 0.013, 5.17], [8.82, 4.051, 13.435], [4.47, 0.942, 7.684], [7.57, 0.251, 13.53], [0.477, 1.61, 7.828], [4.698, 9.013, 7.233], [1.615, 8.083, 7.019], [4.422, 5.629, 12.32], [10.396, 5.827, 9.281], [4.222, 6.594, 6.513], [2.208, 5.41, 10.81], [8.185, 3.339, 11.04], [10.227, 4.294, 7.17], [6.672, 10.283, 8.547], [4.182, 0.255, 11.351], [7.44, 0.926, 10.805], [5.058, 1.201, 6.167], [0.082, 4.191, 11.415], [3.952, 9.093, 5.769], [10.17, 10.511, 9.678], [4.401, 7.62, 5.233], [2.312, 8.982, 5.81], [0.42, 6.954, 6.947], [3.418, 7.586, 10.779], [8.428, 6.353, 7.445], [5.381, 4.106, 9.021], [5.656, 6.439, 7.256], [2.427, 7.663, 13.274], [4.059, 3.789, 8.108], [3.72, 2.557, 12.951], [3.546, 1.78, 11.515], [7.418, 2.313, 10.041], [4.502, 2.638, 5.716], [7.608, 0.792, 7.648], [0.862, 3.185, 7.645], [8.03, 2.126, 8.52], [7.71, 7.579, 10.688], [3.66, 1.365, 14.111], [0.853, 4.831, 10.158], [9.959, 5.845, 7.686], [2.048, 3.235, 6.544], [9.12, 8.135, 10.087], [10.395, 0.1, 8.081], [6.841, 7.128, 9.393], [1.39, 3.783, 9.071], [3.802, 5.15, 5.912], [4.381, 10.136, 9.863], [3.912, 7.746, 15.715], [8.996, 0.065, 7.219], [2.716, 3.601, 13.681], [3.714, 5.984, 10.927], [0.916, 9.347, 7.82], [0.268, 0.863, 16.366], [5.86, 2.841, 9.926], [6.878, 8.806, 11.373], [6.688, 1.162, 6.332], [0.954, 8.696, 11.192], [2.917, 7.122, 7.428], [7.86, 6.415, 11.738], [4.093, 2.139, 20.58], [1.686, 2.903, 20.012], [9.691, 1.444, 15.323], [6.779, -0.104, 24.838], [2.74, 2.587, 15.703], [10.252, 9.358, 14.287], [8.709, 5.673, 23.198], [9.17, 7.093, 21.042], [1.778, 0.742, 15.741], [9.973, 3.632, 22.457], [4.234, 4.828, 20.063], [5.831, 1.156, 14.214], [2.818, 8.327, 19.579], [5.332, -0.015, 18.748], [10.498, 9.795, 18.83], [7.883, 2.328, 18.676], [0.181, 2.007, 21.471], [5.306, 5.473, 23.708], [6.662, 8.109, 20.764], [5.615, 1.98, 21.922], [5.208, 5.798, 17.683], [3.619, 9.064, 23.666], [6.146, 0.03, 17.011], [10.377, 5.533, 21.945], [7.645, 7.251, 22.492], [3.482, 10.063, 20.684], [2.179, 9.898, 18.396], [6.66, 8.577, 16.776], [6.691, 4.474, 24.682], [8.926, 3.628, 17.44], [0.411, 7.174, 22.962], [5.539, 9.515, 23.648], [5.63, 6.415, 19.962], [2.258, 4.672, 18.102], [7.453, 2.339, 22.748], [6.192, 5.805, 21.877], [0.334, 1.414, 17.955], [3.477, 7.323, 21.242], [2.031, 2.136, 22.583], [1.07, 0.45, 20.483], [2.783, 0.208, 22.411], [6.104, 7.543, 23.818], [2.173, 7.27, 17.967], [6.965, 10.045, 20.052], [7.386, 5.878, 19.048], [6.424, -0.072, 22.031], [4.665, 3.76, 22.685], [9.316, 8.186, 18.167], [3.552, 6.204, 24.21], [3.018, 3.796, 21.474], [4.696, 7.909, 18.882], [9.242, 6.476, 19.068], [8.587, 8.93, 23.109], [9.931, 0.464, 22.553], [0.78, 8.314, 20.104], [8.944, 2.06, 24.788], [10.403, 5.036, 19.98], [1.88, 5.299, 22.176], [4.499, 0.95, 23.234], [0.349, 3.571, 18.453], [5.324, 2.903, 13.133], [8.221, 0.588, 23.669], [4.111, 4.005, 16.088], [10.239, 8.956, 21.863], [8.345, 3.715, 23.883], [10.539, 5.62, 17.582], [9.002, 9.866, 20.295], [6.179, 3.306, 18.219], [2.502, 7.331, 22.966], [1.498, 9.263, 22.714], [2.772, 1.057, 19.335], [4.261, 3.963, 18.152], [4.996, 10.232, 15.349], [10.131, 4.635, 15.267], [9.512, 2.557, 19.861], [6.937, 4.82, 16.525], [8.639, 6.172, 15.783], [1.015, 3.232, 16.354], [5.988, 5.527, 14.648], [7.874, 0.397, 18.123], [6.604, 1.741, 15.911], [3.696, 5.822, 14.465], [5.547, 0.193, 12.242], [1.644, 5.853, 15.665], [10.403, 9.834, 16.807], [6.662, 4.885, 12.684], [3.382, 2.116, 17.681], [5.065, 7.586, 17.076], [6.873, 1.625, 20.302], [2.839, 9.457, 14.725], [9.589, 0.443, 13.682], [8.916, 8.378, 15.846]]}, "notes_on_the_results": {"known_limit": "Where our DFT code holds a lanthanide's 4f shell in the core, it uses pslibrary's PAW files with an added f projector. That projector was set by agreement with VASP, so a repeat in VASP isn't wholly independent. "}, "run_times": ["melt and quench of 2 cells with the learned potential PET-MAD, 64 runs (164 atoms): 3,313 to 5,301 s each on 4 vCPUs (AMD EPYC, Intel Xeon).", "r²SCAN relaxation in our DFT code, 128 runs (164 atoms): 157 to 1,051 s each on 16 vCPUs (AMD EPYC, Intel Xeon).", "HSE06 single point in our DFT code, 4 runs (164 atoms): 526 to 1,251 s each on 16 vCPUs (AMD EPYC, Intel Xeon)."]}